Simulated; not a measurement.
{"material": "amorphous Al₀.₉Nb₀.₁O₁.₆ on GaN", "family": "amorphous insulators on GaN and silicon carbide", "design": {"channel": "GaN", "host": "Al", "guest": "Nb", "share": 0.1, "nitrogen": 0}, "what": "one periodic stack of amorphous Al₀.₉Nb₀.₁O₁.₆ and GaN(0001), with two interfaces", "formula": "Al43Ga120Nb5H18N120O86", "method": "Quenched from the melt with the learned potential PET-MAD, and partly relaxed in r²SCAN with the channel's inner planes held. The barriers use this stack's line-up, HSE06 edges for the channel, and dielectric-dependent PBE0 edges for the vibrating glass. The channel is two mirrored halves, whose backs are capped with hydrogen and face each other across a gap.", "check_against_measurements": {"summary": "Barriers for holes were compared with 18 photoemission values from three groups, mostly of simple oxides on GaN. A change of insulator within one group's values was 0.63 eV off, against 1.03 eV for predicting no change, but among the metal oxides alone it was hardly better than predicting no change. Barriers for electrons failed the same check (1.6 eV off, no better than no change), and oxynitrides, the interface's own dipole and the other properties are unchecked.", "properties": {"barrier for holes": {"bar": "missed, with an error in a change of 0.63 eV, where 0.5 was allowed and predicting no change gives 1.03", "least_change_taken_as_resolved": "0.65 eV"}}, "failed": {"barrier for electrons": "an error in a change of 1.63 eV, against a bar of 0.50 and 1.60 for predicting no change"}}, "known_limit": "Against 12 measured cases on GaN and SiC, ten of this method's conduction edges were within about 0.8 eV, as often high as low. MgO's was about 3 eV too low, and that of an oxide of Al and Ti 1.5 eV too high. So a change in the barrier for electrons between insulators was no better than predicting none.", "caveats": ["By our own rule, a cell is partly crystallised if its cations' strongest Bragg peak is over half a perfect crystal's. Glassy ones have 0.15 to 0.4 of it, and some lie between.", "The hybrid's gaps of these glasses can miss those of real films by about 2 eV either way. Silica's is 9.9 eV against a measured 8.9 (Afanas'ev and Stesmans, 2000), and MgO's barriers on GaN are 2.3 eV for holes and 0.1 for electrons, against a measured 1.2 and 2.8 (Supardan and colleagues, 2019)."], "against_photoemission": "This very pair wasn't compared. In the check's Al₂O₃ on GaN, the insulator's conduction edge over the channel's valence edge is 0.13 eV above the median of 3 series of measurements (whose values span 0.8 eV), and the barrier for holes is within 0.1 eV of the median of 2 series of measurements (whose values span 0.8 eV). This design may miss by another amount.", "quench_ps": 13.8, "partly_crystallised": false, "strongest_bragg_peak_of_the_cations": 0.249, "barriers_ev": {"electrons": 2.225, "holes": 1.545}, "r2scan_gap_at_one_k_point_ev": 2.313, "largest_force_left_ev_angstrom": 0.038, "structure_from_learned_potential": {"lattice_angstrom": [[9.567, 5.524, 0.0], [-9.567, 5.524, 0.0], [0.0, 0.0, 45.317]], "sites_fractional": [["Ga", 0.0032, 0.5018, 0.6156], ["Ga", 0.1708, 0.8375, 0.6159], ["Ga", 0.0022, 0.0022, 0.619], ["Ga", 0.1701, 0.3323, 0.6194], ["Ga", 0.3365, 0.6685, 0.6185], ["Ga", 0.3393, 0.1684, 0.6164], ["Ga", 0.5036, 0.4987, 0.6205], ["Ga", 0.6699, 0.8356, 0.6219], ["Ga", 0.5072, 0.9988, 0.6199], ["Ga", 0.6726, 0.3338, 0.6203], ["Ga", 0.8366, 0.6693, 0.6168], ["Ga", 0.8417, 0.1706, 0.622], ["N", 0.1711, 0.6698, 0.6036], ["N", 0.3416, 0.0021, 0.6043], ["N", 0.1697, 0.1652, 0.6042], ["N", 0.3368, 0.5008, 0.606], ["N", 0.5046, 0.833, 0.6053], ["N", 0.5069, 0.3355, 0.6048], ["N", 0.6663, 0.6678, 0.6058], ["N", 0.8341, 0.0016, 0.606], ["N", 0.6725, 0.1647, 0.606], ["N", 0.8359, 0.5033, 0.6039], ["N", 0.0041, 0.8375, 0.6041], ["N", 0.005, 0.3339, 0.6046], ["Ga", 0.1675, 0.6668, 0.561], ["Ga", 0.3352, 0.0005, 0.5613], ["Ga", 0.1665, 0.1661, 0.5615], ["Ga", 0.3337, 0.4998, 0.5624], ["Ga", 0.5012, 0.8338, 0.5622], ["Ga", 0.5018, 0.3343, 0.5619], ["Ga", 0.6655, 0.6671, 0.5624], ["Ga", 0.8327, 0.0004, 0.5627], ["Ga", 0.6678, 0.1663, 0.5627], ["Ga", 0.8328, 0.5, 0.5613], ["Ga", 0.0003, 0.8342, 0.5612], ["Ga", 0.0001, 0.332, 0.5618], ["N", 0.0, 0.5, 0.5477], ["N", 0.1667, 0.8333, 0.5477], ["N", 0.0, 0.0, 0.5477], ["N", 0.1667, 0.3333, 0.5477], ["N", 0.3333, 0.6667, 0.5477], ["N", 0.3333, 0.1667, 0.5477], ["N", 0.5, 0.5, 0.5477], ["N", 0.6667, 0.8333, 0.5477], ["N", 0.5, 0.0, 0.5477], ["N", 0.6667, 0.3333, 0.5477], ["N", 0.8333, 0.6667, 0.5477], ["N", 0.8333, 0.1667, 0.5477], ["Ga", 0.0, 0.5, 0.5045], ["Ga", 0.1667, 0.8333, 0.5045], ["Ga", 0.0, 0.0, 0.5045], ["Ga", 0.1667, 0.3333, 0.5045], ["Ga", 0.3333, 0.6667, 0.5045], ["Ga", 0.3333, 0.1667, 0.5045], ["Ga", 0.5, 0.5, 0.5045], ["Ga", 0.6667, 0.8333, 0.5045], ["Ga", 0.5, 0.0, 0.5045], ["Ga", 0.6667, 0.3333, 0.5045], ["Ga", 0.8333, 0.6667, 0.5045], ["Ga", 0.8333, 0.1667, 0.5045], ["N", 0.1667, 0.6667, 0.4904], ["N", 0.3333, 1.0, 0.4904], ["N", 0.1667, 0.1667, 0.4904], ["N", 0.3333, 0.5, 0.4904], ["N", 0.5, 0.8333, 0.4904], ["N", 0.5, 0.3333, 0.4904], ["N", 0.6667, 0.6667, 0.4904], ["N", 0.8333, 1.0, 0.4904], ["N", 0.6667, 0.1667, 0.4904], ["N", 0.8333, 0.5, 0.4904], ["N", 0.0, 0.8333, 0.4904], ["N", 1.0, 0.3333, 0.4904], ["Ga", 0.1667, 0.6667, 0.4472], ["Ga", 0.3333, 1.0, 0.4472], ["Ga", 0.1667, 0.1667, 0.4472], ["Ga", 0.3333, 0.5, 0.4472], ["Ga", 0.5, 0.8333, 0.4472], ["Ga", 0.5, 0.3333, 0.4472], ["Ga", 0.6667, 0.6667, 0.4472], ["Ga", 0.8333, 1.0, 0.4472], ["Ga", 0.6667, 0.1667, 0.4472], ["Ga", 0.8333, 0.5, 0.4472], ["Ga", 0.0, 0.8333, 0.4472], ["Ga", 1.0, 0.3333, 0.4472], ["N", 0.0, 0.5, 0.4331], ["N", 0.1667, 0.8333, 0.4331], ["N", 0.0, 0.0, 0.4331], ["N", 0.1667, 0.3333, 0.4331], ["N", 0.3333, 0.6667, 0.4331], ["N", 0.3333, 0.1667, 0.4331], ["N", 0.5, 0.5, 0.4331], ["N", 0.6667, 0.8333, 0.4331], ["N", 0.5, 0.0, 0.4331], ["N", 0.6667, 0.3333, 0.4331], ["N", 0.8333, 0.6667, 0.4331], ["N", 0.8333, 0.1667, 0.4331], ["Ga", 0.0, 0.5, 0.3899], ["Ga", 0.1667, 0.8333, 0.3899], ["Ga", 0.0, 0.0, 0.3899], ["Ga", 0.1667, 0.3333, 0.3899], ["Ga", 0.3333, 0.6667, 0.3899], ["Ga", 0.3333, 0.1667, 0.3899], ["Ga", 0.5, 0.5, 0.3899], ["Ga", 0.6667, 0.8333, 0.3899], ["Ga", 0.5, 0.0, 0.3899], ["Ga", 0.6667, 0.3333, 0.3899], ["Ga", 0.8333, 0.6667, 0.3899], ["Ga", 0.8333, 0.1667, 0.3899], ["N", 0.1667, 0.6667, 0.3758], ["N", 0.3333, 1.0, 0.3758], ["N", 0.1667, 0.1667, 0.3758], ["N", 0.3333, 0.5, 0.3758], ["N", 0.5, 0.8333, 0.3758], ["N", 0.5, 0.3333, 0.3758], ["N", 0.6667, 0.6667, 0.3758], ["N", 0.8333, 1.0, 0.3758], ["N", 0.6667, 0.1667, 0.3758], ["N", 0.8333, 0.5, 0.3758], ["N", 0.0, 0.8333, 0.3758], ["N", 1.0, 0.3333, 0.3758], ["H", 0.3333, 1.0, 0.3533], ["H", 0.1667, 0.1667, 0.3533], ["H", 0.3333, 0.5, 0.3533], ["H", 0.5, 0.8333, 0.3533], ["H", 0.6667, 0.6667, 0.3533], ["H", 0.6667, 0.1667, 0.3533], ["H", 0.8333, 0.5, 0.3533], ["H", 0.0, 0.8333, 0.3533], ["H", 1.0, 0.3333, 0.3533], ["Ga", 0.998, 0.5002, 0.0009], ["Ga", 0.1671, 0.8298, 0.9993], ["Ga", 0.0066, 0.0042, 0.9972], ["Ga", 0.1638, 0.3356, 0.0008], ["Ga", 0.3335, 0.6651, 0.0036], ["Ga", 0.3328, 0.1702, 0.0026], ["Ga", 0.5053, 0.5031, 0.9991], ["Ga", 0.6701, 0.837, 0.9986], ["Ga", 0.4937, 0.9927, 0.9998], ["Ga", 0.665, 0.327, 0.002], ["Ga", 0.8321, 0.6626, 0.9989], ["Ga", 0.836, 0.1634, 0.0011], ["N", 0.1654, 0.665, 0.0153], ["N", 0.3289, 0.9988, 0.0145], ["N", 0.166, 0.1698, 0.0146], ["N", 0.3361, 0.4975, 0.0139], ["N", 0.5018, 0.8332, 0.0147], ["N", 0.5023, 0.3365, 0.0151], ["N", 0.6697, 0.6698, 0.0134], ["N", 0.8398, 0.9993, 0.0141], ["N", 0.6648, 0.1594, 0.0137], ["N", 0.8299, 0.4967, 0.0148], ["N", 0.9997, 0.8323, 0.0117], ["N", 0.9988, 0.3343, 0.0151], ["Ga", 0.1662, 0.6666, 0.0579], ["Ga", 0.3326, 0.9993, 0.0574], ["Ga", 0.1654, 0.1664, 0.0574], ["Ga", 0.334, 0.4987, 0.0574], ["Ga", 0.5014, 0.8341, 0.0575], ["Ga", 0.5005, 0.3344, 0.0577], ["Ga", 0.6674, 0.6675, 0.0566], ["Ga", 0.8346, 0.9993, 0.0569], ["Ga", 0.6664, 0.1653, 0.0572], ["Ga", 0.8331, 0.5001, 0.0575], ["Ga", 0.0001, 0.8336, 0.0561], ["Ga", 0.9998, 0.3336, 0.0577], ["N", 0.0, 0.5, 0.0714], ["N", 0.1667, 0.8333, 0.0714], ["N", 0.0, 0.0, 0.0714], ["N", 0.1667, 0.3333, 0.0714], ["N", 0.3333, 0.6667, 0.0714], ["N", 0.3333, 0.1667, 0.0714], ["N", 0.5, 0.5, 0.0714], ["N", 0.6667, 0.8333, 0.0714], ["N", 0.5, 0.0, 0.0714], ["N", 0.6667, 0.3333, 0.0714], ["N", 0.8333, 0.6667, 0.0714], ["N", 0.8333, 0.1667, 0.0714], ["Ga", 0.0, 0.5, 0.1146], ["Ga", 0.1667, 0.8333, 0.1146], ["Ga", 0.0, 0.0, 0.1146], ["Ga", 0.1667, 0.3333, 0.1146], ["Ga", 0.3333, 0.6667, 0.1146], ["Ga", 0.3333, 0.1667, 0.1146], ["Ga", 0.5, 0.5, 0.1146], ["Ga", 0.6667, 0.8333, 0.1146], ["Ga", 0.5, 0.0, 0.1146], ["Ga", 0.6667, 0.3333, 0.1146], ["Ga", 0.8333, 0.6667, 0.1146], ["Ga", 0.8333, 0.1667, 0.1146], ["N", 0.1667, 0.6667, 0.1287], ["N", 0.3333, 1.0, 0.1287], ["N", 0.1667, 0.1667, 0.1287], ["N", 0.3333, 0.5, 0.1287], ["N", 0.5, 0.8333, 0.1287], ["N", 0.5, 0.3333, 0.1287], ["N", 0.6667, 0.6667, 0.1287], ["N", 0.8333, 1.0, 0.1287], ["N", 0.6667, 0.1667, 0.1287], ["N", 0.8333, 0.5, 0.1287], ["N", 0.0, 0.8333, 0.1287], ["N", 1.0, 0.3333, 0.1287], ["Ga", 0.1667, 0.6667, 0.1719], ["Ga", 0.3333, 1.0, 0.1719], ["Ga", 0.1667, 0.1667, 0.1719], ["Ga", 0.3333, 0.5, 0.1719], ["Ga", 0.5, 0.8333, 0.1719], ["Ga", 0.5, 0.3333, 0.1719], ["Ga", 0.6667, 0.6667, 0.1719], ["Ga", 0.8333, 1.0, 0.1719], ["Ga", 0.6667, 0.1667, 0.1719], ["Ga", 0.8333, 0.5, 0.1719], ["Ga", 0.0, 0.8333, 0.1719], ["Ga", 1.0, 0.3333, 0.1719], ["N", 0.0, 0.5, 0.1861], ["N", 0.1667, 0.8333, 0.1861], ["N", 0.0, 0.0, 0.1861], ["N", 0.1667, 0.3333, 0.1861], ["N", 0.3333, 0.6667, 0.1861], ["N", 0.3333, 0.1667, 0.1861], ["N", 0.5, 0.5, 0.1861], ["N", 0.6667, 0.8333, 0.1861], ["N", 0.5, 0.0, 0.1861], ["N", 0.6667, 0.3333, 0.1861], ["N", 0.8333, 0.6667, 0.1861], ["N", 0.8333, 0.1667, 0.1861], ["Ga", 0.0, 0.5, 0.2292], ["Ga", 0.1667, 0.8333, 0.2292], ["Ga", 0.0, 0.0, 0.2292], ["Ga", 0.1667, 0.3333, 0.2292], ["Ga", 0.3333, 0.6667, 0.2292], ["Ga", 0.3333, 0.1667, 0.2292], ["Ga", 0.5, 0.5, 0.2292], ["Ga", 0.6667, 0.8333, 0.2292], ["Ga", 0.5, 0.0, 0.2292], ["Ga", 0.6667, 0.3333, 0.2292], ["Ga", 0.8333, 0.6667, 0.2292], ["Ga", 0.8333, 0.1667, 0.2292], ["N", 0.1667, 0.6667, 0.2434], ["N", 0.3333, 1.0, 0.2434], ["N", 0.1667, 0.1667, 0.2434], ["N", 0.3333, 0.5, 0.2434], ["N", 0.5, 0.8333, 0.2434], ["N", 0.5, 0.3333, 0.2434], ["N", 0.6667, 0.6667, 0.2434], ["N", 0.8333, 1.0, 0.2434], ["N", 0.6667, 0.1667, 0.2434], ["N", 0.8333, 0.5, 0.2434], ["N", 0.0, 0.8333, 0.2434], ["N", 1.0, 0.3333, 0.2434], ["H", 0.3333, 1.0, 0.2659], ["H", 0.1667, 0.1667, 0.2659], ["H", 0.3333, 0.5, 0.2659], ["H", 0.5, 0.8333, 0.2659], ["H", 0.6667, 0.6667, 0.2659], ["H", 0.6667, 0.1667, 0.2659], ["H", 0.8333, 0.5, 0.2659], ["H", 0.0, 0.8333, 0.2659], ["H", 1.0, 0.3333, 0.2659], ["Al", 0.3801, 0.9483, 0.7388], ["Al", 0.1321, 0.9299, 0.784], ["Al", 0.5363, 0.5283, 0.7895], ["O", 0.8814, 0.9796, 0.9109], ["O", 0.3908, 0.3925, 0.7102], ["O", 0.4462, 0.853, 0.7191], ["O", 0.7919, 0.3114, 0.7683], ["O", 0.8506, 0.7132, 0.859], ["O", 0.2086, 0.662, 0.8098], ["O", 0.6046, 0.259, 0.8132], ["O", 0.5886, 0.3914, 0.9092], ["O", 0.8844, 0.6596, 0.7512], ["O", 0.5931, 0.9099, 0.8005], ["Al", 0.3416, 0.0013, 0.6713], ["Al", 0.6071, 0.2552, 0.7724], ["Al", 0.3983, 0.018, 0.8807], ["Al", 0.4818, 0.5652, 0.9247], ["O", 0.5714, 0.1, 0.8657], ["O", 0.1329, 0.6588, 0.7073], ["O", 0.4039, 0.8872, 0.9025], ["Al", 0.0384, 0.9814, 0.9196], ["O", 0.8924, 0.408, 0.7101], ["Al", 0.0219, 0.2839, 0.8386], ["O", 0.9868, 0.4846, 0.9605], ["Al", 0.3858, 0.2658, 0.8989], ["O", 0.6846, 0.8704, 0.9596], ["O", 0.6521, 0.4337, 0.7661], ["O", 0.8821, 0.1017, 0.7741], ["Al", 0.2391, 0.244, 0.798], ["O", 0.6798, 0.9318, 0.8752], ["O", 0.0638, 0.4477, 0.8535], ["O", 0.3469, 0.1974, 0.9617], ["O", 0.7829, 0.8565, 0.7617], ["O", 0.7137, 0.3373, 0.6583], ["Al", 0.4721, 0.1485, 0.9472], ["Al", 0.1554, 0.0093, 0.7196], ["Al", 0.4894, 0.8158, 0.6808], ["O", 0.1768, 0.1604, 0.7021], ["O", 0.235, 0.952, 0.863], ["O", 0.0466, 0.6562, 0.8639], ["O", 0.9432, 0.3356, 0.9082], ["Al", 0.5048, 0.818, 0.8846], ["O", 0.1558, 0.781, 0.9589], ["O", 0.867, 0.5437, 0.9078], ["O", 0.1917, 0.141, 0.9092], ["O", 0.1799, 0.2957, 0.6585], ["Al", 0.2306, 0.3459, 0.7295], ["O", 0.0607, 0.0438, 0.9576], ["O", 0.6574, 0.8386, 0.6633], ["O", 0.5339, 0.6081, 0.7548], ["O", 0.3105, 0.0071, 0.7089], ["Al", 0.7842, 0.0136, 0.9381], ["Al", 0.4962, 0.3082, 0.8321], ["O", 0.349, 0.1569, 0.6578], ["O", 0.2121, 0.2685, 0.7627], ["O", 0.0833, 0.393, 0.792], ["O", 0.9744, 0.0039, 0.6595], ["O", 0.6182, 0.4609, 0.8498], ["O", 0.0186, 0.5182, 0.6563], ["O", 0.4705, 0.665, 0.7008], ["O", 0.3683, 0.2235, 0.8599], ["O", 0.0724, 0.9987, 0.7545], ["Al", 0.7604, 0.9421, 0.7941], ["O", 0.4863, 0.4612, 0.6608], ["O", 0.8985, 0.0174, 0.7092], ["O", 0.832, 0.6183, 0.9585], ["O", 0.0132, 0.8401, 0.7071], ["O", 0.7971, 0.356, 0.8665], ["Nb", 0.4269, 0.7517, 0.8123], ["Al", 0.8491, 0.7592, 0.8208], ["Al", 0.9224, 0.0122, 0.7472], ["Nb", 0.7218, 0.55, 0.8827], ["O", 0.6308, 0.305, 0.9608], ["O", 0.825, 0.9077, 0.8267], ["Al", 0.1845, 0.5641, 0.7756], ["O", 0.0249, 0.9708, 0.8656], ["Al", 0.1623, 0.6767, 0.6697], ["O", 0.447, 0.9863, 0.9602], ["O", 0.8445, 0.7181, 0.6563], ["O", 0.2286, 0.0782, 0.8075], ["Al", 0.9855, 0.4889, 0.8863], ["O", 0.8713, 0.1707, 0.9608], ["O", 0.6389, 0.6379, 0.9017], ["O", 0.4591, 0.6074, 0.8129], ["O", 0.0732, 0.3171, 0.7111], ["O", 0.326, 0.6937, 0.6591], ["O", 0.4332, 0.6873, 0.9125], ["Al", 0.8475, 0.4998, 0.7701], ["O", 0.7155, 0.649, 0.7965], ["O", 0.3519, 0.388, 0.918], ["Al", 0.5325, 0.5513, 0.696], ["Al", 0.7287, 0.6769, 0.7529], ["O", 0.8535, 0.2337, 0.82], ["Al", 0.8644, 0.3595, 0.6742], ["Al", 0.0639, 0.4741, 0.7213], ["O", 0.4851, 0.0965, 0.7588], ["Al", 0.991, 0.339, 0.9451], ["O", 0.2424, 0.5184, 0.7394], ["Al", 0.6696, 0.4681, 0.9444], ["Al", 0.3229, 0.2894, 0.6767], ["Al", 0.8579, 0.9692, 0.8679], ["Al", 0.9933, 0.6586, 0.9365], ["O", 0.6949, 0.0917, 0.9193], ["O", 0.1356, 0.6285, 0.9154], ["O", 0.549, 0.5254, 0.9582], ["O", 0.3393, 0.6665, 0.9631], ["O", 0.4112, 0.7799, 0.8519], ["Al", 0.1894, 0.0844, 0.8474], ["O", 0.8928, 0.215, 0.6622], ["O", 0.9105, 0.1523, 0.8658], ["Nb", 0.749, 0.1605, 0.8824], ["O", 0.1478, 0.3333, 0.9589], ["Nb", 0.8544, 0.8357, 0.6853], ["Nb", 0.2996, 0.7584, 0.9346], ["Al", 0.2192, 0.233, 0.943], ["Al", 0.0503, 0.8164, 0.8722], ["Al", 0.4235, 0.6803, 0.7374], ["O", 0.4822, 0.9732, 0.6617], ["O", 0.038, 0.5587, 0.7563], ["O", 0.1421, 0.2242, 0.8313], ["Al", 0.7773, 0.3392, 0.8275], ["O", 0.0305, 0.8187, 0.9124], ["O", 0.3618, 0.7244, 0.7698], ["Al", 0.0212, 0.1751, 0.6831], ["O", 0.7116, 0.6747, 0.7096], ["O", 0.422, 0.358, 0.8039], ["O", 0.1977, 0.8601, 0.7549], ["O", 0.4224, 0.1315, 0.9105], ["O", 0.0149, 0.8074, 0.8082], ["Al", 0.0597, 0.5822, 0.8311], ["Al", 0.0498, 0.7155, 0.7341], ["O", 0.1897, 0.8437, 0.6573], ["O", 0.894, 0.5046, 0.8108], ["Al", 0.9113, 0.2679, 0.783]]}, "structure_after_r2scan": {"lattice_angstrom": [[9.567, 5.524, 0.0], [-9.567, 5.524, 0.0], [0.0, 0.0, 45.317]], "sites_fractional": [["Ga", 0.0002, 0.5007, 0.6158], ["Ga", 0.1681, 0.8369, 0.6161], ["Ga", 0.9993, 0.0017, 0.6191], ["Ga", 0.1674, 0.3317, 0.6194], ["Ga", 0.3331, 0.6679, 0.6187], ["Ga", 0.3366, 0.168, 0.6168], ["Ga", 0.5008, 0.4978, 0.6209], ["Ga", 0.6664, 0.8348, 0.6218], ["Ga", 0.5041, 0.9988, 0.6202], ["Ga", 0.6697, 0.3336, 0.6201], ["Ga", 0.834, 0.6691, 0.617], ["Ga", 0.8386, 0.1699, 0.6217], ["N", 0.1681, 0.6692, 0.6037], ["N", 0.339, 0.0017, 0.6045], ["N", 0.1675, 0.1648, 0.6043], ["N", 0.3345, 0.5007, 0.6061], ["N", 0.5015, 0.8328, 0.6055], ["N", 0.5039, 0.3349, 0.6049], ["N", 0.6636, 0.6671, 0.6059], ["N", 0.8314, 0.0008, 0.6059], ["N", 0.6696, 0.1643, 0.606], ["N", 0.8338, 0.5034, 0.604], ["N", 0.0018, 0.8373, 0.6042], ["N", 0.0027, 0.3336, 0.6045], ["Ga", 0.1672, 0.6669, 0.5611], ["Ga", 0.3351, 0.0007, 0.5615], ["Ga", 0.1663, 0.1662, 0.5616], ["Ga", 0.3336, 0.4999, 0.5625], ["Ga", 0.5009, 0.8337, 0.5623], ["Ga", 0.5014, 0.3344, 0.562], ["Ga", 0.6651, 0.6669, 0.5625], ["Ga", 0.8322, 0.0003, 0.5627], ["Ga", 0.6675, 0.1661, 0.5627], ["Ga", 0.8327, 0.5002, 0.5614], ["Ga", 0.0001, 0.8344, 0.5614], ["Ga", 0.0001, 0.3322, 0.5618], ["N", 0.0, 0.5, 0.5477], ["N", 0.1667, 0.8333, 0.5477], ["N", 0.0, 0.0, 0.5477], ["N", 0.1667, 0.3333, 0.5477], ["N", 0.3333, 0.6667, 0.5477], ["N", 0.3333, 0.1667, 0.5477], ["N", 0.5, 0.5, 0.5477], ["N", 0.6667, 0.8333, 0.5477], ["N", 0.5, 0.0, 0.5477], ["N", 0.6667, 0.3333, 0.5477], ["N", 0.8333, 0.6667, 0.5477], ["N", 0.8333, 0.1667, 0.5477], ["Ga", 0.0, 0.5, 0.5045], ["Ga", 0.1667, 0.8333, 0.5045], ["Ga", 0.0, 0.0, 0.5045], ["Ga", 0.1667, 0.3333, 0.5045], ["Ga", 0.3333, 0.6667, 0.5045], ["Ga", 0.3333, 0.1667, 0.5045], ["Ga", 0.5, 0.5, 0.5045], ["Ga", 0.6667, 0.8333, 0.5045], ["Ga", 0.5, 0.0, 0.5045], ["Ga", 0.6667, 0.3333, 0.5045], ["Ga", 0.8333, 0.6667, 0.5045], ["Ga", 0.8333, 0.1667, 0.5045], ["N", 0.1667, 0.6667, 0.4904], ["N", 0.3333, 1.0, 0.4904], ["N", 0.1667, 0.1667, 0.4904], ["N", 0.3333, 0.5, 0.4904], ["N", 0.5, 0.8333, 0.4904], ["N", 0.5, 0.3333, 0.4904], ["N", 0.6667, 0.6667, 0.4904], ["N", 0.8333, 1.0, 0.4904], ["N", 0.6667, 0.1667, 0.4904], ["N", 0.8333, 0.5, 0.4904], ["N", 0.0, 0.8333, 0.4904], ["N", 1.0, 0.3333, 0.4904], ["Ga", 0.1667, 0.6667, 0.4472], ["Ga", 0.3333, 1.0, 0.4472], ["Ga", 0.1667, 0.1667, 0.4472], ["Ga", 0.3333, 0.5, 0.4472], ["Ga", 0.5, 0.8333, 0.4472], ["Ga", 0.5, 0.3333, 0.4472], ["Ga", 0.6667, 0.6667, 0.4472], ["Ga", 0.8333, 1.0, 0.4472], ["Ga", 0.6667, 0.1667, 0.4472], ["Ga", 0.8333, 0.5, 0.4472], ["Ga", 0.0, 0.8333, 0.4472], ["Ga", 1.0, 0.3333, 0.4472], ["N", 0.0, 0.5, 0.4331], ["N", 0.1667, 0.8333, 0.4331], ["N", 0.0, 0.0, 0.4331], ["N", 0.1667, 0.3333, 0.4331], ["N", 0.3333, 0.6667, 0.4331], ["N", 0.3333, 0.1667, 0.4331], ["N", 0.5, 0.5, 0.4331], ["N", 0.6667, 0.8333, 0.4331], ["N", 0.5, 0.0, 0.4331], ["N", 0.6667, 0.3333, 0.4331], ["N", 0.8333, 0.6667, 0.4331], ["N", 0.8333, 0.1667, 0.4331], ["Ga", 0.0, 0.5, 0.3899], ["Ga", 0.1667, 0.8333, 0.3899], ["Ga", 0.0, 0.0, 0.3899], ["Ga", 0.1667, 0.3333, 0.3899], ["Ga", 0.3333, 0.6667, 0.3899], ["Ga", 0.3333, 0.1667, 0.3899], ["Ga", 0.5, 0.5, 0.3899], ["Ga", 0.6667, 0.8333, 0.3899], ["Ga", 0.5, 0.0, 0.3899], ["Ga", 0.6667, 0.3333, 0.3899], ["Ga", 0.8333, 0.6667, 0.3899], ["Ga", 0.8333, 0.1667, 0.3899], ["N", 0.1667, 0.6667, 0.3758], ["N", 0.3333, 1.0, 0.3758], ["N", 0.1667, 0.1667, 0.3758], ["N", 0.3333, 0.5, 0.3758], ["N", 0.5, 0.8333, 0.3758], ["N", 0.5, 0.3333, 0.3758], ["N", 0.6667, 0.6667, 0.3758], ["N", 0.8333, 1.0, 0.3758], ["N", 0.6667, 0.1667, 0.3758], ["N", 0.8333, 0.5, 0.3758], ["N", 0.0, 0.8333, 0.3758], ["N", 1.0, 0.3333, 0.3758], ["H", 0.3333, 1.0, 0.3533], ["H", 0.1667, 0.1667, 0.3533], ["H", 0.3333, 0.5, 0.3533], ["H", 0.5, 0.8333, 0.3533], ["H", 0.6667, 0.6667, 0.3533], ["H", 0.6667, 0.1667, 0.3533], ["H", 0.8333, 0.5, 0.3533], ["H", 0.0, 0.8333, 0.3533], ["H", 1.0, 0.3333, 0.3533], ["Ga", 0.9961, 0.4995, 0.0009], ["Ga", 0.1651, 0.8296, 0.9992], ["Ga", 0.0047, 0.0039, 0.9973], ["Ga", 0.1616, 0.3352, 0.0008], ["Ga", 0.3317, 0.6649, 0.0032], ["Ga", 0.3312, 0.1701, 0.0025], ["Ga", 0.5041, 0.503, 0.9989], ["Ga", 0.6679, 0.8371, 0.9985], ["Ga", 0.4918, 0.9924, 0.9994], ["Ga", 0.6636, 0.3272, 0.0015], ["Ga", 0.8305, 0.6627, 0.9991], ["Ga", 0.8342, 0.1631, 0.001], ["N", 0.1639, 0.6649, 0.0152], ["N", 0.3276, 0.9989, 0.0144], ["N", 0.1647, 0.1698, 0.0145], ["N", 0.3346, 0.4974, 0.0136], ["N", 0.4996, 0.8331, 0.0146], ["N", 0.501, 0.3363, 0.015], ["N", 0.6681, 0.6699, 0.0133], ["N", 0.8381, 0.9993, 0.0141], ["N", 0.6631, 0.1594, 0.0134], ["N", 0.8284, 0.4964, 0.0148], ["N", 0.9985, 0.8324, 0.0119], ["N", 0.997, 0.3335, 0.0151], ["Ga", 0.1659, 0.6667, 0.0578], ["Ga", 0.3324, 0.9993, 0.0573], ["Ga", 0.1655, 0.1666, 0.0573], ["Ga", 0.3339, 0.499, 0.0572], ["Ga", 0.5011, 0.8343, 0.0574], ["Ga", 0.5004, 0.3345, 0.0576], ["Ga", 0.6672, 0.6676, 0.0566], ["Ga", 0.8344, 0.9995, 0.0568], ["Ga", 0.6661, 0.1653, 0.057], ["Ga", 0.8327, 0.4998, 0.0575], ["Ga", 0.9997, 0.8336, 0.0561], ["Ga", 0.9997, 0.3335, 0.0577], ["N", 0.0, 0.5, 0.0714], ["N", 0.1667, 0.8333, 0.0714], ["N", 0.0, 0.0, 0.0714], ["N", 0.1667, 0.3333, 0.0714], ["N", 0.3333, 0.6667, 0.0714], ["N", 0.3333, 0.1667, 0.0714], ["N", 0.5, 0.5, 0.0714], ["N", 0.6667, 0.8333, 0.0714], ["N", 0.5, 0.0, 0.0714], ["N", 0.6667, 0.3333, 0.0714], ["N", 0.8333, 0.6667, 0.0714], ["N", 0.8333, 0.1667, 0.0714], ["Ga", 0.0, 0.5, 0.1146], ["Ga", 0.1667, 0.8333, 0.1146], ["Ga", 0.0, 0.0, 0.1146], ["Ga", 0.1667, 0.3333, 0.1146], ["Ga", 0.3333, 0.6667, 0.1146], ["Ga", 0.3333, 0.1667, 0.1146], ["Ga", 0.5, 0.5, 0.1146], ["Ga", 0.6667, 0.8333, 0.1146], ["Ga", 0.5, 0.0, 0.1146], ["Ga", 0.6667, 0.3333, 0.1146], ["Ga", 0.8333, 0.6667, 0.1146], ["Ga", 0.8333, 0.1667, 0.1146], ["N", 0.1667, 0.6667, 0.1287], ["N", 0.3333, 1.0, 0.1287], ["N", 0.1667, 0.1667, 0.1287], ["N", 0.3333, 0.5, 0.1287], ["N", 0.5, 0.8333, 0.1287], ["N", 0.5, 0.3333, 0.1287], ["N", 0.6667, 0.6667, 0.1287], ["N", 0.8333, 1.0, 0.1287], ["N", 0.6667, 0.1667, 0.1287], ["N", 0.8333, 0.5, 0.1287], ["N", 0.0, 0.8333, 0.1287], ["N", 1.0, 0.3333, 0.1287], ["Ga", 0.1667, 0.6667, 0.1719], ["Ga", 0.3333, 1.0, 0.1719], ["Ga", 0.1667, 0.1667, 0.1719], ["Ga", 0.3333, 0.5, 0.1719], ["Ga", 0.5, 0.8333, 0.1719], ["Ga", 0.5, 0.3333, 0.1719], ["Ga", 0.6667, 0.6667, 0.1719], ["Ga", 0.8333, 1.0, 0.1719], ["Ga", 0.6667, 0.1667, 0.1719], ["Ga", 0.8333, 0.5, 0.1719], ["Ga", 0.0, 0.8333, 0.1719], ["Ga", 1.0, 0.3333, 0.1719], ["N", 0.0, 0.5, 0.1861], ["N", 0.1667, 0.8333, 0.1861], ["N", 0.0, 0.0, 0.1861], ["N", 0.1667, 0.3333, 0.1861], ["N", 0.3333, 0.6667, 0.1861], ["N", 0.3333, 0.1667, 0.1861], ["N", 0.5, 0.5, 0.1861], ["N", 0.6667, 0.8333, 0.1861], ["N", 0.5, 0.0, 0.1861], ["N", 0.6667, 0.3333, 0.1861], ["N", 0.8333, 0.6667, 0.1861], ["N", 0.8333, 0.1667, 0.1861], ["Ga", 0.0, 0.5, 0.2292], ["Ga", 0.1667, 0.8333, 0.2292], ["Ga", 0.0, 0.0, 0.2292], ["Ga", 0.1667, 0.3333, 0.2292], ["Ga", 0.3333, 0.6667, 0.2292], ["Ga", 0.3333, 0.1667, 0.2292], ["Ga", 0.5, 0.5, 0.2292], ["Ga", 0.6667, 0.8333, 0.2292], ["Ga", 0.5, 0.0, 0.2292], ["Ga", 0.6667, 0.3333, 0.2292], ["Ga", 0.8333, 0.6667, 0.2292], ["Ga", 0.8333, 0.1667, 0.2292], ["N", 0.1667, 0.6667, 0.2434], ["N", 0.3333, 1.0, 0.2434], ["N", 0.1667, 0.1667, 0.2434], ["N", 0.3333, 0.5, 0.2434], ["N", 0.5, 0.8333, 0.2434], ["N", 0.5, 0.3333, 0.2434], ["N", 0.6667, 0.6667, 0.2434], ["N", 0.8333, 1.0, 0.2434], ["N", 0.6667, 0.1667, 0.2434], ["N", 0.8333, 0.5, 0.2434], ["N", 0.0, 0.8333, 0.2434], ["N", 1.0, 0.3333, 0.2434], ["H", 0.3333, 1.0, 0.2659], ["H", 0.1667, 0.1667, 0.2659], ["H", 0.3333, 0.5, 0.2659], ["H", 0.5, 0.8333, 0.2659], ["H", 0.6667, 0.6667, 0.2659], ["H", 0.6667, 0.1667, 0.2659], ["H", 0.8333, 0.5, 0.2659], ["H", 0.0, 0.8333, 0.2659], ["H", 1.0, 0.3333, 0.2659], ["Al", 0.3659, 0.9417, 0.7394], ["Al", 0.1186, 0.9274, 0.7839], ["Al", 0.5283, 0.519, 0.7877], ["O", 0.8729, 0.9804, 0.9109], ["O", 0.3798, 0.3904, 0.7104], ["O", 0.4352, 0.8514, 0.7188], ["O", 0.7742, 0.309, 0.7687], ["O", 0.8378, 0.7132, 0.8589], ["O", 0.1955, 0.6582, 0.8098], ["O", 0.5891, 0.2532, 0.8141], ["O", 0.5791, 0.389, 0.9088], ["O", 0.8669, 0.6532, 0.7508], ["O", 0.5798, 0.9053, 0.8002], ["Al", 0.3349, 0.9996, 0.6719], ["Al", 0.5891, 0.249, 0.7733], ["Al", 0.3878, 0.0155, 0.8804], ["Al", 0.4741, 0.563, 0.925], ["O", 0.5605, 0.0973, 0.8655], ["O", 0.1202, 0.6553, 0.7076], ["O", 0.3927, 0.8828, 0.9018], ["Al", 0.0291, 0.9813, 0.9195], ["O", 0.8798, 0.4025, 0.7102], ["Al", 0.0105, 0.2837, 0.838], ["O", 0.9816, 0.4817, 0.9608], ["Al", 0.3768, 0.2641, 0.899], ["O", 0.6761, 0.8701, 0.9596], ["O", 0.6309, 0.4276, 0.7681], ["O", 0.8687, 0.1025, 0.7739], ["Al", 0.2261, 0.241, 0.7979], ["O", 0.6705, 0.93, 0.8757], ["O", 0.0497, 0.4457, 0.8535], ["O", 0.3416, 0.1957, 0.9616], ["O", 0.7723, 0.8594, 0.7611], ["O", 0.7063, 0.3367, 0.6582], ["Al", 0.4669, 0.1479, 0.9467], ["Al", 0.1438, 0.0058, 0.7198], ["Al", 0.481, 0.8147, 0.681], ["O", 0.1669, 0.1579, 0.7023], ["O", 0.224, 0.9494, 0.8627], ["O", 0.0309, 0.653, 0.864], ["O", 0.9334, 0.334, 0.9082], ["Al", 0.4949, 0.8138, 0.8842], ["O", 0.1496, 0.7813, 0.9587], ["O", 0.8545, 0.5414, 0.9086], ["O", 0.1829, 0.1395, 0.9093], ["O", 0.1729, 0.2944, 0.6586], ["Al", 0.2192, 0.3434, 0.7295], ["O", 0.0548, 0.0425, 0.9576], ["O", 0.6502, 0.8367, 0.6634], ["O", 0.524, 0.6059, 0.7537], ["O", 0.2987, 0.0027, 0.7093], ["Al", 0.7744, 0.0126, 0.9378], ["Al", 0.4822, 0.3057, 0.8323], ["O", 0.3419, 0.155, 0.6583], ["O", 0.1996, 0.2662, 0.7627], ["O", 0.0674, 0.3904, 0.7925], ["O", 0.9684, 0.0038, 0.6594], ["O", 0.6052, 0.4592, 0.8494], ["O", 0.0116, 0.5163, 0.6565], ["O", 0.4586, 0.6623, 0.7007], ["O", 0.3554, 0.2215, 0.86], ["O", 0.0592, 0.9967, 0.7546], ["Al", 0.748, 0.9415, 0.7938], ["O", 0.4783, 0.4599, 0.6611], ["O", 0.8885, 0.0165, 0.7088], ["O", 0.8281, 0.619, 0.9588], ["O", 0.0008, 0.8372, 0.7074], ["O", 0.7845, 0.3561, 0.867], ["Nb", 0.4142, 0.7453, 0.8116], ["Al", 0.8365, 0.7583, 0.8205], ["Al", 0.9122, 0.0154, 0.747], ["Nb", 0.711, 0.5477, 0.8821], ["O", 0.6259, 0.3045, 0.9604], ["O", 0.8145, 0.9081, 0.8263], ["Al", 0.1703, 0.5618, 0.7756], ["O", 0.0144, 0.9701, 0.8656], ["Al", 0.1546, 0.6745, 0.6701], ["O", 0.4416, 0.9854, 0.9599], ["O", 0.8374, 0.718, 0.6563], ["O", 0.2153, 0.0751, 0.8074], ["Al", 0.9719, 0.4857, 0.8863], ["O", 0.8638, 0.1694, 0.9605], ["O", 0.6302, 0.6358, 0.9019], ["O", 0.4454, 0.6009, 0.8102], ["O", 0.0627, 0.3147, 0.7109], ["O", 0.3182, 0.6926, 0.6591], ["O", 0.4242, 0.6845, 0.9124], ["Al", 0.8301, 0.4968, 0.7707], ["O", 0.7047, 0.6504, 0.7958], ["O", 0.3441, 0.3859, 0.9185], ["Al", 0.5219, 0.5496, 0.6964], ["Al", 0.7182, 0.6823, 0.7523], ["O", 0.8386, 0.2324, 0.8203], ["Al", 0.856, 0.3571, 0.6741], ["Al", 0.0507, 0.4702, 0.7215], ["O", 0.4677, 0.0904, 0.7597], ["Al", 0.9842, 0.3374, 0.9448], ["O", 0.2295, 0.5149, 0.7397], ["Al", 0.6678, 0.4687, 0.9435], ["Al", 0.3139, 0.2864, 0.6771], ["Al", 0.8477, 0.9684, 0.8675], ["Al", 0.9869, 0.6612, 0.936], ["O", 0.684, 0.0906, 0.9192], ["O", 0.1258, 0.629, 0.9153], ["O", 0.5454, 0.5242, 0.958], ["O", 0.333, 0.6649, 0.9629], ["O", 0.4019, 0.7694, 0.8516], ["Al", 0.1775, 0.0824, 0.8472], ["O", 0.8853, 0.2134, 0.662], ["O", 0.8989, 0.1511, 0.8653], ["Nb", 0.7383, 0.1584, 0.8823], ["O", 0.1404, 0.3304, 0.959], ["Nb", 0.8438, 0.8351, 0.6851], ["Nb", 0.292, 0.7568, 0.9343], ["Al", 0.2119, 0.23, 0.9432], ["Al", 0.0391, 0.8155, 0.8718], ["Al", 0.4105, 0.6775, 0.7372], ["O", 0.4753, 0.9716, 0.6618], ["O", 0.0223, 0.5544, 0.7564], ["O", 0.1292, 0.2219, 0.8311], ["Al", 0.7622, 0.3367, 0.8281], ["O", 0.0212, 0.8185, 0.9122], ["O", 0.3468, 0.7244, 0.769], ["Al", 0.0125, 0.1729, 0.6829], ["O", 0.7016, 0.6755, 0.7094], ["O", 0.4081, 0.3536, 0.804], ["O", 0.1818, 0.8556, 0.7549], ["O", 0.4131, 0.1288, 0.9102], ["O", 0.0025, 0.8056, 0.8082], ["Al", 0.0464, 0.5801, 0.8311], ["Al", 0.0344, 0.7107, 0.7341], ["O", 0.1837, 0.842, 0.6577], ["O", 0.8785, 0.5022, 0.8111], ["Al", 0.8951, 0.2666, 0.7832]]}, "definitions": "The barrier for holes is the channel's valence edge less the insulator's, and that for electrons is the insulator's conduction edge less the channel's. By our own rule, the glass's valence edge passes over one filled level for every 20 anions, which in oxides usually puts it 0.2 to 0.7 eV under the highest, and with nitrogen can put it further. Its conduction edge passes over up to as many empty levels that are spread over fewer than ten atoms.", "run_times": ["r²SCAN and HSE06 on the channel's crystal (4 atoms): 11 s on 16 vCPUs (Intel Xeon).", "melt, quench and vibrations of the glass with PET-MAD, 6 runs (120 atoms): 2,654 to 5,078 s each on 4 vCPUs (AMD EPYC).", "r²SCAN relaxation of the glass in the DFT code, 6 runs (120 atoms): 116 to 517 s each on 16 vCPUs (AMD EPYC, Intel Xeon).", "levels of the glass in the DFT code, once with HSE06 and twice with dielectric-dependent PBE0, 6 runs (120 atoms): 138 to 268 s each on 16 vCPUs (AMD EPYC).", "melt and quench of the insulator on the channel with PET-MAD, 10 runs (302 atoms): 1,630 to 3,047 s each on 16 vCPUs (AMD EPYC).", "r²SCAN relaxation of the stack in the DFT code, 10 runs (392 atoms): 337 to 1,024 s each on 16 vCPUs (AMD EPYC, Intel Xeon)."]}